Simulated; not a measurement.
{"formula": "Ca5Cr3O12", "space_group": "Pnma", "property": "electric field gradients and quadrupole couplings", "method": {"name": "r²SCAN+U (U = 1 eV on Cr)", "program": "dft", "known_error": "In our tests on 74 crystals, none a known magnet or with a U, 83 quadrupole couplings lay typically 10% from the measured ones, but small ones can be far off, and in four salts with nearly degenerate d orbitals Fe's Mössbauer splittings were mostly 1.6 to 3 times too large."}, "notes": ["The gradients are for atoms at rest. Vzz is the tensor's principal value of largest size. A coupling is the size of eQVzz/h, for the isotope's tabulated quadrupole moment Q (Stone, IAEA, INDC(NDS)-0833, 2021). A site's number counts its element's sites in the structure's order.", "The gradients are those of the magnetic state, whose order, uneven filling of the orbitals or slight distortion can give a site a gradient or an asymmetry that the structure's symmetry forbids. Where it makes a site's atoms differ, the largest is given. An NQR line leaves out the hyperfine field of that order, which would split it.", "The remaining notes are on the crystal's structure and ground state.", "r²SCAN+U can choose the wrong magnetic order, or give one to a crystal that really has none."], "caution": "Some of these results are doubtful; see the notes after them.", "structure": {"cell": {"a": 6.719, "b": 16.009, "c": 10.27}, "sites": [["Ca", "4c", 0.0441, 0.25, 0.179], ["Ca", "8d", 0.1245, 0.5923, 0.567], ["Ca", "8d", 0.1829, 0.6064, 0.1683], ["Cr", "4c", 0.0269, 0.25, 0.578], ["Cr", "8d", 0.1373, 0.5721, 0.8712], ["O", "4c", 0.276, 0.25, 0.5918], ["O", "4c", 0.4286, 0.25, 0.0742], ["O", "8d", 0.0415, 0.1202, 0.0342], ["O", "8d", 0.0437, 0.6569, 0.3563], ["O", "8d", 0.0731, 0.0085, 0.7684], ["O", "8d", 0.1886, 0.0398, 0.4849], ["O", "8d", 0.2241, 0.6522, 0.7721]], "relaxed_in": "r²SCAN+U (U = 1 eV on Cr)", "starting_structure": "a calculated one from the Materials Project"}, "values": {"sites": {"Ca1": {"Vzz_1e21_V_per_m2": 2.29, "asymmetry": 0.62, "isotope": "43Ca", "quadrupole_coupling_size_MHz": 2.26, "highest_NQR_line_MHz": 0.464}, "Ca2": {"Vzz_1e21_V_per_m2": -3.9, "asymmetry": 0.36, "isotope": "43Ca", "quadrupole_coupling_size_MHz": 3.85, "highest_NQR_line_MHz": 0.814}, "Ca3": {"Vzz_1e21_V_per_m2": -3.26, "asymmetry": 0.54, "isotope": "43Ca", "quadrupole_coupling_size_MHz": 3.21, "highest_NQR_line_MHz": 0.667}, "Cr1": {"Vzz_1e21_V_per_m2": -4.65, "asymmetry": 0.33, "isotope": "53Cr", "quadrupole_coupling_size_MHz": 16.9, "highest_NQR_line_MHz": 8.57}, "Cr2": {"Vzz_1e21_V_per_m2": -1.93, "asymmetry": 0.72, "isotope": "53Cr", "quadrupole_coupling_size_MHz": 6.99, "highest_NQR_line_MHz": 3.78}, "O1": {"Vzz_1e21_V_per_m2": -4.53, "asymmetry": 0.62, "Vzz_axis": "at 83° to its shortest bond (to Cr)", "isotope": "17O", "quadrupole_coupling_size_MHz": 2.81, "highest_NQR_line_MHz": 0.79}, "O2": {"Vzz_1e21_V_per_m2": -4.79, "asymmetry": 0.45, "Vzz_axis": "at 83° to its shortest bond (to Cr)", "isotope": "17O", "quadrupole_coupling_size_MHz": 2.96, "highest_NQR_line_MHz": 0.857}, "O3": {"Vzz_1e21_V_per_m2": 3.95, "asymmetry": 0.91, "Vzz_axis": "towards a neighbouring Cr", "isotope": "17O", "quadrupole_coupling_size_MHz": 2.45, "highest_NQR_line_MHz": 0.656}, "O4": {"Vzz_1e21_V_per_m2": -3.88, "asymmetry": 0.83, "Vzz_axis": "at 83° to its shortest bond (to Cr)", "isotope": "17O", "quadrupole_coupling_size_MHz": 2.4, "highest_NQR_line_MHz": 0.652}, "O5": {"Vzz_1e21_V_per_m2": 2.97, "asymmetry": 0.79, "Vzz_axis": "towards a neighbouring Cr", "isotope": "17O", "quadrupole_coupling_size_MHz": 1.84, "highest_NQR_line_MHz": 0.503}, "O6": {"Vzz_1e21_V_per_m2": 4.23, "asymmetry": 0.46, "Vzz_axis": "towards a neighbouring Cr", "isotope": "17O", "quadrupole_coupling_size_MHz": 2.62, "highest_NQR_line_MHz": 0.756}, "O7": {"Vzz_1e21_V_per_m2": 4.13, "asymmetry": 0.27, "Vzz_axis": "towards a neighbouring Cr", "isotope": "17O", "quadrupole_coupling_size_MHz": 2.55, "highest_NQR_line_MHz": 0.756}}}, "ground_state": {"method": "r²SCAN+U", "program": "dft", "energy_above_hull_meV_per_atom": 13, "magnetic_order": "ferromagnetic", "kind_of_order_is_decided_in_this_method": false}, "notes_on_the_results": {"notes": ["By Löwdin's projections, O1's p orbital along the axis of Vzz holds 1.72 electrons, and the two across it 1.56 each on average; O2's p orbital along the axis of Vzz holds 1.73 electrons, and the two across it 1.57 each on average; O6's p orbital along the axis of Vzz holds 1.55 electrons, and the two across it 1.70 each on average. These counts move charge from anions to cations, so they compare only between sites with like neighbours, and to about 0.03 electron. In our tests an imbalance of under 0.2 electron followed the gradient poorly.", "At Ca1, Ca2, Ca3, Cr1 and Cr2, a coarser mesh of k-points may change the gradient by up to a quarter, or by 0.04 × 10²¹ V/m² where it is small.", "Where the asymmetry is near 1, Vzz's sign and axis say little.", "The remaining notes are on the crystal's structure and ground state.", "The magnetic order is undecided, since the lowest states are too close to rank with confidence.", "The electrons with a U may settle in several states, and this is the lowest that a search found in this cell.", "The ground state's Fermi level lies about 0.4 eV below a gap of about 0.9 eV, with 8 holes between them for every 80 atoms.", "The crystal comes out as a metal with its U, which suits insulators: a U favours moments, and an order of charges or orbitals that would open a gap can be missed."]}, "run_times": {"this_property": ["r²SCAN+U single point with electric field gradients, 2 runs (80 atoms, spin-polarised): 7.4 min (48 k-points) and 15 min (108 k-points) on 16 vCPUs (AMD EPYC).", "r²SCAN+U single point (80 atoms, 96 k-points, spin-polarised): 5.7 min on 32 vCPUs (AMD EPYC).", "Together these used 8.9 vCPU-hours."]}}